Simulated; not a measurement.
{"formula": "Tl2U2HfSe6", "space_group": "C2/m", "property": "Bader charges", "method": {"name": "r²SCAN+rVV10, with Bader's analysis of the density", "program": "our DFT code", "known_error": "In our tests on over 100 crystals, our DFT code's and VASP's mean charges of an element differed by 0.01 e in the median, and by about 0.3 e at most, in perchlorates, where our DFT code's match a calculation with all the electrons."}, "notes": ["A Bader charge is not an oxidation state: in a salt it's usually smaller, and in an alloy it also counts how the atoms share the space.", "Our own script averages the atoms' charges, and gives any maximum of the density on a bond between two like atoms of a non-metal or metalloid to those atoms.", "The values leave out spin–orbit coupling.", "The remaining notes are on the crystal's structure and ground state.", "A partly filled 5f shell has several states in r²SCAN, and a calculation can end in one that is up to 0.1 eV per atom above the lowest, with another gap and another ranking of the magnetic orders.", "The ground state's moments on uranium are the spins alone, without the orbital moments that spin–orbit coupling brings. The real moments on uranium, and their order, may be quite different, or they may vanish.", "r²SCAN puts the filled 5f levels of uranium too high and the empty ones too low, so the real gap may be much wider than r²SCAN's.", "With spin–orbit coupling a gap in r²SCAN+rVV10 is usually too narrow, so it needn't be nearer the real one than the gap without.", "r²SCAN+rVV10 can choose the wrong magnetic order, or give one to a crystal that really has none."], "caution": "The crystal's structure or ground state is in some doubt; see the notes after the results.", "structure": {"cell": {"a": 7.105, "b": 12.203, "c": 8.078, "beta": 107.58}, "sites": [["Tl", "4g", 0, 0.1723, 0], ["U", "4h", 0, 0.3332, 0.5], ["Hf", "2c", 0, 0, 0.5], ["Se", "4i", 0.237, 0, 0.2928], ["Se", "8j", 0.2273, 0.1543, 0.7056]], "relaxed_in": "r²SCAN+rVV10", "starting_structure": "a calculated one from the Alexandria database"}, "values": {"mean_charges_e": {"Tl": 0.59, "U": 1.82, "Hf": 2.04, "Se": -1.14}, "mean_basin_volumes_Å3": {"Tl": 31.8, "U": 22.2, "Hf": 13.8, "Se": 34.2}}, "ground_state": {"method": "r²SCAN+rVV10", "program": "our DFT code", "energy_above_hull_meV_per_atom": 44, "magnetic_order": "ferromagnetic", "kind_of_order_is_decided_in_this_method": false}, "notes_on_the_results": {"notes": ["The basins leave out 2% of the cell, where the density is under 0.001 electrons per bohr³.", "The remaining notes are on the crystal's structure and ground state.", "The magnetic order is undecided, since an order that lay near or below parallel spins in rougher runs has no final run on this structure."]}, "run_times": {"this_property": ["Our DFT code, r²SCAN+rVV10 single point with Bader charges, with its SCF unconverged (22 atoms, 72 k-points, spin-polarised): 19 min on 16 vCPUs (Intel Xeon).", "Our DFT code, r²SCAN+rVV10 single point with Bader charges (22 atoms, 72 k-points, spin-polarised): 23 min on 32 vCPUs (Intel Xeon).", "Together these used 17 vCPU-hours."]}}